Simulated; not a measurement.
{"formula": "Mn2CoAl3", "space_group": "P4/mmm", "property": "altermagnetism and spin splitting", "method": {"name": "r²SCAN", "program": "dft", "known_error": "Its classing of a given order agreed with a second analysis for all 137 antiferromagnets in our tests, so it is as sure as the calculated order and structure."}, "notes": ["The remaining notes are on the crystal's structure and ground state.", "r²SCAN puts the magnetic metals Cr, Fe and Co too low in energy beside many of their compounds, so one that has been made can seem unstable, most of all where that element is among its competing phases.", "r²SCAN can give a metal moments that are too large, or that the real one lacks, and can choose the wrong order.", "r²SCAN's large moments on Mn made several metals' volumes over 5% too large in our tests."], "structure": {"cell": {"a": 2.798, "c": 9.961}, "sites": [["Mn", "2g", 0, 0, 0.3206], ["Co", "1a", 0, 0, 0], ["Al", "1d", 0.5, 0.5, 0.5], ["Al", "2h", 0.5, 0.5, 0.1431]], "relaxed_in": "r²SCAN", "starting_structure": "a calculated one from the Alexandria database"}, "values": {"is_altermagnet": false, "largest_spin_moment_within_a_sphere_μB": 3.11}, "ground_state": {"method": "r²SCAN", "program": "dft", "energy_above_hull_meV_per_atom": 14, "magnetic_order": "antiferromagnetic"}, "notes_on_the_results": {"notes": ["In the calculated order, spins are parallel out to 2.80 Å, and opposed in all of the Mn–Mn pairs at 3.57 Å and in none at 3.96 Å. The real crystal's pattern can be another.", "It isn't an altermagnet, since a translation takes one spin's atoms to the other's, which makes the two spins' bands the same at every k-point. None of the orders that were searched is one."]}}